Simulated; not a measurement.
{"material": "amorphous Si₇₃Ca₁₆Al₁₁ oxide", "nominal_atomic_percent": {"Al": 3.95, "Ca": 5.75, "O": 64.09, "Si": 26.21}, "how_its_cells_were_made": "The learned potential PET-MAD-S 1.6 cooled 6 melts of about 101 atoms (starting temperature 3900 to 4400 K) at 85 to 97 K/ps, with its pressure corrected to DFT's, to 45% of their starting temperature, and then to 300 K in a few ps. VASP, in r²SCAN+rVV10 without spin, then relaxed each glass's atoms and volume at 0 K. Springs kept the hot anions from pairing. So fast a quench leaves more disorder than a real glass has, and the composition may really crystallise or unmix.", "cells": 6, "density": {"method": "The volume that VASP's r²SCAN+rVV10 gave after the learned potential's quench.", "known_error": "It was 4% from the measured density (root mean square) in 45 oxide glasses and dense films.", "g_per_cm3": 2.41}, "thermal_conductivity": {"method": "Calculated by the harmonic theory of Allen and Feldman, in r²SCAN+rVV10 without spin, by our plane-wave PAW DFT code. That relaxed each cell's atoms again at its volume, to 0.003 eV/Å, and found its force constants by perturbation theory, at 500 eV and Γ. They were interpolated to 4×4×4 wavevectors, with the long-ranged forces of the Born charges. A mode's diffusivity sums its couplings to the others by the heat flux, and we gave that sum's delta function a Gaussian's standard deviation of 1.4 to 1.5 meV, which is four spacings of the lower half of the modes. The modes have Bose–Einstein statistics, and the structure is frozen at every temperature. Anharmonicity, the long free paths of sound waves, any electrons' heat and a film's interfaces are left out.", "known_error": "It usually reads low, and it failed its check on films. For about 55 bulk oxide glasses at room temperature, it gave a median 0.8 of the measured value, and 0.65 to 1.1 for eight in ten. About a quarter of those were measured as diffusivities, which we multiplied by our own heat capacities. For 19 oxide and nitride films the median was 0.8 too, but that range was 0.5 to 1.6, and it predicted the changes between one laboratory's films no better than assuming none. In–Zn and In–Ga–Zn oxides read 0.45 to 0.75, and no oxide of Hf or Zr could be checked. Other temperatures are nearly unchecked, and the cold values can be much lower still, as Si₃N₄'s was at 100 K.", "numerical_tests": "In tests on three to fourteen oxide cells each, other k-points, a higher cutoff or HSE06 moved the value at 300 K by under 2%. Twice the atoms moved Al₂O₃'s by 2%, and SiO₂'s by −1 ± 8%. VASP's force constants, with our own sum, agreed within 3% in two cells.", "at_300_k_w_per_m_k": 0.855, "its_standard_error_over_the_cells": 0.02, "by_cell_at_300_k_w_per_m_k": {"1": 0.832, "2": 0.788, "3": 0.955, "4": 0.846, "5": 0.861, "6": 0.849}, "thermal_diffusivity_at_300_k_mm2_per_s": 0.481, "by_temperature_w_per_m_k": {"100 K": 0.435, "150 K": 0.599, "200 K": 0.712, "250 K": 0.794, "300 K": 0.855, "400 K": 0.939, "500 K": 0.992, "600 K": 1.03}}, "minimum_thermal_conductivity": {"method": "Cahill and Pohl's formula, for comparison, with the speeds of sound from Voigt's averages of VASP's r²SCAN+rVV10 elastic constants. For those a learned potential proposed how the ions follow a strain.", "known_error": "For about 75 oxides and nitrides, the value at 300 K was a median 1.0 times the measured one, and 0.7 to 1.6 for eight in ten. Such cells' Young's moduli average about a fifth under the measured ones, so the speeds are probably a tenth low.", "longitudinal_and_transverse_speeds_km_per_s": [5.82, 3.36], "at_300_k_w_per_m_k": 1.0, "at_high_temperature_w_per_m_k": 1.2}, "thermodynamics": {"method": "Our harmonic sums over the same r²SCAN+rVV10 modes of our DFT code, at constant volume.", "known_error": "They weren't checked against measurements. They leave out anharmonicity, expansion, the glass transition and the configurational entropy.", "heat_capacity_j_per_g_k": {"100 K": 0.274, "150 K": 0.425, "200 K": 0.549, "250 K": 0.652, "300 K": 0.737, "400 K": 0.865, "500 K": 0.951, "600 K": 1.01}, "vibrational_entropy_at_300_k_j_per_k_and_mole_of_atoms": 15.1, "zero_point_energy_mev_per_atom": 97.7}, "vibrations": {"method": "Our sums over the same harmonic r²SCAN+rVV10 modes and Allen–Feldman diffusivities of our DFT code, with the cells pooled. A participation ratio is 1 where all atoms share a mode's energy equally.", "known_error": "They weren't checked against measurements. In four cells of various glasses, VASP's wavenumbers agreed within about 5 cm⁻¹ (root mean square). So small a cell describes the lowest band poorly, and overstates a localised mode's participation ratio.", "columns": ["per cent of the modes", "their mean diffusivity in mm²/s", "per cent of the conductivity at 300 K", "their mean participation ratio at Γ", "per cent of the infrared intensity at Γ, by the Born charges of every cell"], "by_wavenumber_per_cm": {"0 to 100": [6.3, 0.908, 19.0, 0.4, 0.3], "100 to 200": [13.2, 0.664, 28.1, 0.43, 1.4], "200 to 300": [12.8, 0.524, 20.0, 0.45, 2.6], "300 to 400": [13.1, 0.402, 14.1, 0.48, 5.1], "400 to 500": [12.2, 0.319, 9.0, 0.45, 11.6], "500 to 600": [5.7, 0.26, 2.9, 0.38, 3.2], "600 to 700": [5.4, 0.276, 2.4, 0.32, 3.4], "700 to 800": [6.2, 0.232, 1.8, 0.28, 5.4], "800 to 900": [4.7, 0.122, 0.6, 0.18, 6.5], "900 to 1000": [4.9, 0.115, 0.4, 0.12, 19.9], "1000 to 1100": [8.2, 0.198, 0.9, 0.2, 25.4], "1100 to 1200": [6.0, 0.262, 0.7, 0.17, 12.9], "1200 to 1300": [1.2, 0.197, 0.1, 0.06, 2.2]}}, "dielectric_response": {"method": "Perturbation theory in r²SCAN+rVV10 by our DFT code, on a shifted 2×2×2 mesh, with the ions' part from the harmonic modes at Γ. One soft mode can dominate that part in a cell, so these are medians over every cell.", "known_error": "These weren't themselves checked against measurements. In 356 oxide cells both constants were a median 2% above those of a method in VASP, whose static constant erred by about 25% against measured oxides. That one was 1.6 to 1.8 times too high for five of nine films with much La or Zr, and only 0.4 to 0.6 of the four highest measured constants, those of Nb₂O₅, SrTa₂O₆, LaLuO₃ and a bismuth borate.", "electronic_dielectric_constant": 2.33, "static_dielectric_constant": 5.58, "mean_born_charges_e": {"Al": 2.64, "Ca": 2.33, "O": -1.66, "Si": 3.15}}, "run_times": ["r²SCAN+rVV10 relaxation, perturbation theory with a field and Allen–Feldman sums in our DFT code, 6 runs (98 to 103 atoms): 353 to 514 s each on 16 vCPUs (AMD EPYC, Intel Xeon)."]}